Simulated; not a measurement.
{"formula": "U2PtAl3", "space_group": "P6_3/mmc", "property": "magnetic ground state among collinear orders", "method": {"name": "r²SCAN", "program": "dft", "known_error": "On compounds of Ce, Yb and the actinides in our tests, it told rightly whether a magnet has a net moment or is an antiferromagnet in 29 of 41, and gave moments to 30 of 43 that have no magnetic order. Its competing phases and elements may have used any of our builds. Put on one zero, their energies agreed within 0.13 meV per atom in nine of ten, but about one magnetic run in fifty ended in another state."}, "notes": ["The moments are spins alone, and a site's is that within a sphere whose radius is about 0.4 of its atom's shortest bond.", "The values with spin–orbit coupling rest on a further run, with no atom moved and the spins started along c. All the others leave it out. A small change in an actinide's spin doesn't show that the coupling matters little.", "The polarisation is averaged over about 0.1 eV.", "A partly filled 5f shell has several states in r²SCAN, and a calculation can end in one that is up to 0.1 eV per atom above the lowest, with another gap and another ranking of the magnetic orders. In our tests, r²SCAN's volumes for metals with moments on uranium ran from 4% too small to 7% too large.", "The moments on uranium are the spins alone, without the orbital moment, which opposes the spin and is usually as large or larger. The real moments on uranium, and their order, may be quite different, and in many such metals they vanish.", "DFT can miss strong correlation in the 5f bands of uranium, so the real states at the Fermi level may be quite different.", "r²SCAN can give a metal moments that are too large, or that the real one lacks, and can choose the wrong order."], "caution": "Some of these results are doubtful; see the notes after them.", "structure": {"cell": {"a": 5.611, "c": 8.204}, "sites": [["U", "4f", "1/3", "2/3", 0.0929], ["Pt", "2a", 0, 0, 0], ["Al", "6h", 0.8331, 0.6662, 0.25]], "relaxed_in": "r²SCAN", "starting_structure": "a calculated one from the Open Quantum Materials Database"}, "values": {"magnetic_order": "ferromagnetic", "kind_of_order_is_decided_in_this_method": true, "net_moment_μB_per_formula_unit": 4.32, "magnetisation_T": 0.45, "site_moments_μB": {"U": 1.7}, "spin_polarisation_at_fermi_level_percent": 31, "with_spin_orbit": {"sizes_of_spin_moments_μB": {"U": 1.37}, "net_spin_moment_μB_per_formula_unit": 3.52}, "without_it_on_the_same_k_points": {"sizes_of_spin_moments_μB": {"U": 1.69}, "net_spin_moment_μB_per_formula_unit": 4.31}, "list_of_orders": [{"order": "parallel spins", "energy_meV_per_magnetic_atom": 0}, {"order": "spins opposed in none of the U–U pairs at 2.58 Å, 1/3 at 3.58 Å and 2/3 at 6.66 Å", "energy_meV_per_magnetic_atom": 7.7}, {"order": "spins opposed in none of the U–U pairs at 2.58 Å, 1/3 at 3.58 Å and all at 6.66 Å", "energy_meV_per_magnetic_atom": 8.7}, {"order": "spins opposed in none of the U–U pairs at 2.58 Å, half at 3.58 Å and half at 6.66 Å", "energy_meV_per_magnetic_atom": 12.9}, {"order": "spins opposed in all of the U–U pairs at 2.58 Å, none at 3.58 Å and none at 6.66 Å", "energy_meV_per_magnetic_atom": 61}]}, "ground_state": {"method": "r²SCAN", "program": "dft", "energy_above_hull_meV_per_atom": 0}, "notes_on_the_results": {"notes": ["By their coarse meshes of k-points, the list's energies can be several meV off.", "This is the lowest state found from 11 collinear starts. The list's distances and energies, per U, are from rougher runs with fewer k-points, on the structure relaxed from parallel spins. With the two compared states relaxed and with the full k-points, the best other state (spins opposed in none of the pairs at 2.58 Å, 1/3 at 3.58 Å and all at 6.66 Å) lies 5.3 meV per U higher. The list leaves out further states, from +22 up.", "Spin–orbit coupling takes the ground state's density of states at the Fermi level from 0.90 to 1.13 per eV per atom. So large a change may come from a sharp peak, and is then unreliable."]}}